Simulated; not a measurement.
{"formula": "Y2Pd2Sn", "space_group": "Immm", "property": "relaxed structure and formation energy", "method": {"name": "r²SCAN", "program": "dft", "known_error": "On alloys and other crystals with few anions or none in our tests, it missed measured formation enthalpies by 0.05 eV per atom and volumes by 1.5% on average. Its competing phases and elements may have used any of our builds. Put on one zero, their energies agreed within 0.13 meV per atom in nine of ten, but about one magnetic run in fifty ended in another state."}, "notes": ["A learned potential took the relaxation's first steps, and DFT finished it. No distortion of lower symmetry was looked for, except any that an order of spins or orbitals brings, so the crystal may be unstable against one.", "The values with spin–orbit coupling rest on a further run, with no atom moved. All the others leave it out.", "The hull is built from a list of measured and predicted phases of these elements, in the same method. Most of those were relaxed by a learned potential and then loosely by DFT, which in a few left the potential's cell as it was.", "In our tests the cohesive energies of 22 transition metals missed by 0.4 eV per atom on average, and a compound carries its elements' errors in proportion.", "The states at the Fermi level are averaged over about 0.1 eV.", "The formation energy is relative to hcp Y (ferromagnetic in r²SCAN, unlike the real metal; the moments lower that metal by about 40 meV per Y atom), fcc Pd (ferromagnetic in r²SCAN, unlike the real metal; the moments lower that metal by about 10 meV per Pd atom) and grey Sn.", "r²SCAN puts grey tin, the reference for Sn, about 0.1 eV per atom too far below white tin, the metal (against the real difference in Mehl et al., arXiv:2010.07168). So a metal's formation energy can be about 0.1 eV too high for each Sn atom, as our fit to measured intermetallics also finds, with a wide scatter. That changes its energy above the hull only where elemental Sn is a competing phase."], "values": {"formation_energy_eV_per_atom": -0.944, "energy_above_hull_meV_per_atom": 19, "cohesive_energy_eV_per_atom": 4.88, "band_gap_eV": 0.0, "states_at_fermi_level_per_eV_per_atom": 0.35, "unenhanced_sommerfeld_coefficient_mJ_per_K2_per_mol_of_atoms": 0.82, "density_g_per_cm3": 7.69, "volume_Å3_per_atom": 21.99, "magnetic_order": "none", "formation_energy_with_spin_orbit_eV_per_atom": -0.942, "band_gap_with_spin_orbit_eV": 0.0, "states_at_fermi_level_with_spin_orbit_per_eV_per_atom": 0.34, "dimensions_of_bonding": 3, "is_polar": false, "nearest_neighbours_Å": {"Pd–Pd": 2.65, "Pd–Sn": 2.79, "Y–Pd": 2.92}, "neighbours": {"Y": "6 Pd (2 at 2.92 and 4 at 3.12 Å), 4 Sn (2 at 3.33 and 2 at 3.39 Å) and 1 Y at 3.36 Å", "Pd": "1 Pd at 2.65 Å, 2 Sn at 2.79 Å and 6 Y (2 at 2.92 and 4 at 3.12 Å)", "Sn": "4 Pd at 2.79 Å and 8 Y (4 at 3.33 and 4 at 3.39 Å)"}, "lowest_mixture_of_other_formulas": [{"formula": "YPdSn", "space_group": "Pnma", "share_of_atoms": 0.6, "formation_energy_eV_per_atom": -0.989, "structure_is_from": "the Materials Project"}, {"formula": "YPd", "space_group": "Cmcm", "share_of_atoms": 0.4, "formation_energy_eV_per_atom": -0.921, "structure_is_from": "the Materials Project"}], "energy_above_that_mixture_meV_per_atom": 17}, "structure": {"cell": {"a": 4.541, "b": 5.885, "c": 8.228}, "sites": [["Y", "4i", 0, 0, 0.2958], ["Pd", "4g", 0, 0.2746, 0], ["Sn", "2b", 0, 0.5, 0.5]], "relaxed_in": "r²SCAN", "before_relaxation": {"source": "a calculated one from the Alexandria database", "space_group": "Immm", "cell": {"a": 4.538, "b": 5.935, "c": 8.31}, "sites": [["Y", "4i", 0, 0, 0.296], ["Pd", "4g", 0, 0.2753, 0], ["Sn", "2b", 0, 0.5, 0.5]]}}, "notes_on_the_results": {"notes": ["The crystal lies 19 meV per atom above another structure of this formula, one built by analogy with a form of Ce₂Pd₂Sn, in space group P4/mbm. That structure has a formation energy of −0.963 eV per atom and 21.9 Å³ per atom, and is listed with 10 atoms in its primitive cell. On its own mesh of k-points, that structure's gap is zero in r²SCAN.", "The relaxed crystal is itself among the listed phases, one built by analogy with a form of Y₂Ni₂Sn.", "No lower state came from starting with parallel spins."]}, "run_times": {"relaxation_and_ground_state": ["The learned potential PET-MAD, first guess at the structure, which DFT may not use (5 atoms): 10 s on 4 vCPUs (Intel Xeon).", "r²SCAN single point, 5 runs (5 atoms): from 4 s (288 k-points, light settings) to 8 s (864 k-points) on 4 vCPUs (AMD EPYC), summing to 28 s.", "r²SCAN relaxation (5 atoms, 384 k-points, 5 steps): 8 s on 4 vCPUs (AMD EPYC).", "r²SCAN single point with band energies (5 atoms, 576 k-points, bands at 322 k-points): 11 s on 4 vCPUs (AMD EPYC).", "r²SCAN single point with density of states (5 atoms, 256 k-points, 2,048-point k-mesh for the density of states): 17 s on 4 vCPUs (Intel Xeon).", "r²SCAN+SOC single point with density of states (5 atoms, 256 k-points, 2,048-point k-mesh for the density of states): 10 s on 16 vCPUs (AMD EPYC).", "Together these used 7.6 vCPU-minutes."]}}